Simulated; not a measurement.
{"formula": "BaYCo4O7", "space_group": "Cmc2_1", "property": "band gap and magnetic moments under pressure", "method": {"name": "r²SCAN+U (U = 2.3 eV on Co), from cells of slightly less and more volume with the shape and atoms relaxed, at 0 K", "program": "dft", "known_error": "In our tests of r²SCAN on nine mostly stiff crystals without moments, the gap's dE/d ln V was on average 1.0 eV from the measured one and its dE/dP 7 meV per GPa, though a soft crystal's error per GPa can be many times that, and those tests say nothing of a magnet's slopes."}, "notes": ["The remaining notes are on the crystal's structure and ground state.", "In our tests on oxides, the gap in r²SCAN with a U missed measured ones by 0.5 eV on average, and was about as often too wide as too narrow.", "r²SCAN+U can choose the wrong magnetic order, or give one to a crystal that really has none.", "With a U, an order of the d orbitals can distort a crystal far more than it really does."], "caution": "Some of these results are doubtful; see the notes after them.", "values": {"gap_slope_with_pressure_meV_per_GPa": -13.7, "gap_slope_with_log_volume_eV": 1.7, "least_direct_gap_slope_with_log_volume_eV": 1.74, "log_moment_slope_with_log_volume": 0.2, "hydrostatic_bulk_modulus_GPa": 125}, "structure": {"cell": {"a": 6.335, "b": 10.946, "c": 10.29}, "sites": [["Ba", "4a", 0, 0.1832, 0], ["Y", "4a", 0, 0.1534, 0.3687], ["Co", "4a", 0, 0.3411, 0.6764], ["Co", "4a", 0, 0.4985, 0.4387], ["Co", "8b", 0.2457, 0.098, 0.6917], ["O", "4a", 0, 0.0327, 0.7811], ["O", "4a", 0, 0.3354, 0.4851], ["O", "4a", 0, 0.4923, 0.2555], ["O", "8b", 0.2299, 0.4118, 0.0014], ["O", "8b", 0.2351, 0.2286, 0.2298]], "relaxed_in": "r²SCAN+U (U = 2.3 eV on Co)", "starting_structure": "a measured one from the Crystallography Open Database"}, "ground_state": {"method": "r²SCAN+U", "program": "dft", "energy_above_hull_meV_per_atom": 7, "band_gap_eV": 1.08, "magnetic_order": "antiferromagnetic"}, "notes_on_the_results": {"notes": ["With 2% less and more volume (steps of 0.02 in ln V), and the shape and atoms relaxed, in the same magnetic order, the pressure changes by +2.61 and −2.37 GPa, which is a bulk modulus of 125 GPa. Each 1% of volume changes a by 0.31%, b by 0.43% and c by 0.26%.", "The r²SCAN+U gap changes by −33 meV when squeezed and by +35 meV when stretched, so dE/d ln V is 1.70 eV and dE/dP is −13.7 meV per GPa.", "The least direct gap changes by −34 meV when squeezed and by +36 meV when stretched, so its dE/d ln V is 1.74 eV and its dE/dP is −14.0 meV per GPa.", "The integral of the spin density's size, which is 0.92 μB per atom, changes by −0.41% when squeezed and by +0.39% when stretched, so d ln m/d ln V is 0.20.", "Its elastic constants didn't settle whether the structure is mechanically stable, and these results are for it with its symmetry kept.", "The remaining notes are on the crystal's structure and ground state.", "The crystal's relaxation began in space group P6_3mc with 26 atoms in the primitive cell, and didn't keep that symmetry."]}, "run_times": {"this_property": ["r²SCAN+U relaxation in a fixed cell, 6 runs (52 atoms, 54 k-points, spin-polarised): from 1.9 min (2 steps) to 5.0 min (7 steps) on 16 vCPUs (AMD EPYC), summing to 22 min.", "r²SCAN+U single point with band energies, 3 runs (52 atoms, 54 k-points, spin-polarised): from 96 s (bands at 22 k-points) to 3.9 min (bands at 71 k-points) on 16 vCPUs (AMD EPYC), summing to 7.1 min.", "Together these used 7.7 vCPU-hours."]}}